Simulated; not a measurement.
{"formula": "FeSi2", "space_group": "Cmce", "property": "relaxed structure and ground state", "method": {"name": "rev-vdW-DF2", "program": "VASP 6.6.1", "in_general": "The crystal is relaxed with density functional theory in VASP, a plane-wave PAW code, using rev-vdW-DF2, a nonlocal van der Waals functional, with spin. DFT starts from a learned potential's guess (PET-MAD or PET-OMat) where that lies near the starting structure, and from the starting structure too where the guess goes far. A few collinear magnetic orders are tried wherever a moment survives, and the relaxation keeps the starting symmetry unless such an order lowers it. All this is at 0 K, for perfectly ordered crystals, without zero-point energy, spin–orbit coupling or a Hubbard U. VASP gives the energies, forces and stresses, and our own optimiser moves the atoms and the cell, with the stress corrected for the finite cutoff."}, "structure": {"cell": {"a": 9.862, "b": 7.749, "c": 7.798}, "sites": [["Fe", "8d", 0.2167, 0, 0], ["Fe", "8f", 0, 0.1928, 0.1876], ["Si", "16g", 0.1265, 0.0443, 0.7273], ["Si", "16g", 0.1281, 0.2265, 0.4505]], "relaxed_in": "rev-vdW-DF2", "starting_structure": "a measured one from the Crystallography Open Database", "before_relaxation": {"space_group": "Cmce", "cell": {"a": 9.863, "b": 7.791, "c": 7.833}, "sites": [["Fe", "8d", 0.2146, 0, 0], ["Fe", "8f", 0, 0.1914, 0.1851], ["Si", "16g", 0.1273, 0.045, 0.7261], ["Si", "16g", 0.1282, 0.2254, 0.4488]]}}, "values": {"volume_Å3_per_atom": 12.41, "density_g_per_cm3": 4.99, "formation_energy_eV_per_atom": -0.438, "band_gap_eV": 0.67, "least_direct_gap_eV": 0.72, "magnetic_order": "none"}, "measured": ["Measured at an unlisted temperature: a = 9.863 Å, b = 7.791 Å and c = 7.833 Å (Dusausoy et al., Acta Crystallographica B 27, 1209, 1971; COD 2106045). The relaxed volume is 1.0% smaller. In the measured cell, the relaxed fractional coordinates put every atom within 0.03 Å of its measured place."], "notes_on_the_results": {"notes": ["Relaxed FeSi₂: space group Cmce, 24 atoms in the primitive cell, 12.41 Å³ per atom, 4.99 g/cm³", "Neighbours: Fe1 has 8 Si at 2.32 to 2.38 Å and 2 Fe at 2.99 Å. Fe2 has 8 Si (4 at 2.32, 2 at 2.41 and 2 at 2.42 Å) and 2 Fe at 2.99 Å. Si1 has 4 Fe at 2.32 to 2.41 Å and 5 Si at 2.46 to 2.58 Å. Si2 has 4 Fe (2 at 2.32, 1 at 2.36 and 1 at 2.42 Å) and 5 Si at 2.49 to 2.58 Å.", "Formation energy: −0.438 eV per atom, from ferromagnetic bcc Fe (space group Im-3m) and Si (space group Fd-3m).", "Magnetism: no moments survive from a start with parallel spins.", "Band gap (rev-vdW-DF2): 0.67 eV, indirect, from the zone-boundary point k = (1, 0, 0) to a point near k = (0.05, 0, 0.29). The least direct gap is 0.72 eV, at the zone-boundary point k = (1, 0, 0). Here k is in the reciprocal axes of the conventional cell."]}, "run_times": {"this_calculation": ["VASP, rev-vdW-DF2 single point, 3 runs (24 atoms): from 83 s (16 k-points, spin-polarised, light settings) to 2.2 min (64 k-points) on 32 vCPUs, summing to 5.6 min.", "The learned potential PET-OMat, finite-difference Hessian to precondition DFT's relaxation (24 atoms): 10 s on 4 vCPUs (AMD EPYC).", "VASP, rev-vdW-DF2 relaxation (24 atoms, 36 k-points, 4 steps): 4.4 min on 32 vCPUs (Intel Xeon).", "VASP, rev-vdW-DF2 single point with band energies (24 atoms, 60 k-points, bands at 114 k-points): 8.9 min on 32 vCPUs (AMD EPYC).", "Together these used 10 vCPU-hours."]}}